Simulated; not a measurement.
{"formula": "Tl3Nd2HoS6", "space_group": "C2/m", "property": "refractive index and optical absorption", "method": {"name": "r²SCAN+rVV10 by independent particles, moved to HSE06's gap, without excitons, local fields, phonons or spin–orbit coupling", "program": "our DFT code", "known_error": "We have no test with 4f electrons held in the core, and in our tests on 54 other crystals with direct gaps over 1.2 eV, it missed the refractive index measured below the gap by 3% on average."}, "notes": ["If p, d or f levels of Tl form a band edge, spin–orbit coupling mixes them, which can brighten a weak or forbidden transition, though not one that parity forbids, and can shrink the spread between polarisations. The 4f electrons of Nd and Ho are held in the core, so every transition from or to them is missing, and the real crystal can absorb light below these onsets.", "The onsets share the error of HSE06's gap. In our tests on six semiconductors with 4f electrons in the core, HSE06's gap was narrower than the measured one, mostly an edge of absorption, by 0.35 eV on average and by up to 0.6.", "Coordinates of k are in the reciprocal axes of the conventional cell.", "The remaining notes are on the crystal's structure and ground state.", "Nd and Ho are calculated as trivalent, with their 4f electrons held in the core, so those moments and levels are left out. Their PAW files are pslibrary's, regenerated with an added f projector that was set by agreement with VASP.", "The gap in r²SCAN+rVV10 is typically 20 to 30% too narrow, by our tests.", "The ground state's values with spin–orbit coupling are our DFT code's without it, plus the changes that VASP finds in r²SCAN, since our DFT code can't add it with our PAW files that hold 4f electrons in the core."], "caution": "Some of these results are doubtful; see the notes after them.", "values": {"refractive_index_at_long_wavelengths": 2.59, "electronic_permittivity": 6.7, "refractive_index_at_589_nm": 2.78, "refractive_index_at_589_nm_by_polarisation": {"along b": 2.76, "along a": 2.76, "perpendicular to the ab plane": 2.82}, "birefringence_at_long_wavelengths": 0.046, "birefringence_at_589_nm": 0.058, "abbe_number": null, "onset_of_direct_absorption_at_1_per_μm_eV": 3.01, "onset_above_band_gap_eV": 0.85, "onset_of_direct_absorption_at_10_per_μm_eV": 3.73, "direct_absorption_at_589_nm_per_μm": 0, "efficiency_of_an_ideal_solar_cell_0.5_μm_thick_by_direct_absorption_percent": 3.1}, "structure": {"cell": {"a": 7.078, "b": 12.255, "c": 7.802, "beta": 107.58}, "sites": [["Tl", "2a", 0, 0, 0], ["Tl", "4g", 0, 0.332, 0], ["Nd", "4h", 0, 0.1666, 0.5], ["Ho", "2d", 0, 0.5, 0.5], ["S", "4i", 0.2461, 0, 0.7062], ["S", "8j", 0.2293, 0.3388, 0.7036]], "relaxed_in": "r²SCAN+rVV10", "starting_structure": "a calculated one from the Alexandria database"}, "ground_state": {"method": "r²SCAN+rVV10", "program": "our DFT code", "energy_above_hull_meV_per_atom": 4, "magnetic_order_without_4f_moments": "none"}, "notes_on_the_results": {"notes": ["Every transition is moved up by 0.39 eV, which makes the least direct gap 2.64 eV, as in HSE06. The band gap in HSE06 is 2.17 eV, and without phonons nothing is absorbed between the two.", "The transition across r²SCAN+rVV10's least direct gap, at a point near k = (0, 0.05, 0.5), is weak: its Kane energy 2|p|²/m is 0.10 eV, as a mean over polarisations. That is summed over the 2 transitions within about 0.03 eV of the lowest. The first transition at that point whose mean Kane energy is 1 eV or more lies 1.18 eV higher.", "Direct absorption that is under 1 per μm, but can still matter in a thick piece, begins at the least direct gap of 2.64 eV.", "Some polarisation reaches 1 per μm at 2.98 eV, and at 3.11 eV all of them do, a spread of 0.13 eV. The first polarisation lies nearly perpendicular to the ab plane and the last along b, 90° apart.", "Up to 10 eV, the mean ε₂, smoothed by 0.1 eV, has peaks of 14 at 5.0 eV and 3.4 at 8.1 eV.", "The mean index rises by 0.1667 from 656 to 486 nm, for an Abbe number of 10.7, which doesn't count, since the crystal absorbs at or near those wavelengths.", "Sunlight (AM1.5G) offers 11.2 mA/cm² above the band gap of 2.17 eV, of which a film 500 nm thick on a mirror, with no reflection at its front, absorbs 1.9 by direct transitions. With only the radiative loss of a perfect absorber with that gap, a film's efficiency would be 3.1%. With so indirect a gap a real film also absorbs with a phonon's help, as silicon does, and could be far more efficient.", "Spin–orbit coupling, which is left out, narrows the least direct gap by an estimated 0.17 eV, and may move the onsets by as much."]}, "run_times": {"this_property": ["Our DFT code, HSE06 single point with band energies (12 atoms, 30 k-points, bands at 8 k-points): 4.5 min on 16 vCPUs (Intel Xeon).", "Our DFT code, r²SCAN+rVV10 single point with independent-particle optics (12 atoms, 63 k-points, 128 bands, k·p interpolation between the k-points): 2.3 min on 4 vCPUs (Intel Xeon).", "Our DFT code, r²SCAN+rVV10 single point with independent-particle optics (12 atoms, 63 k-points, 1 k-point for the optics, 37 empty bands): 50 s on 4 vCPUs (Intel Xeon).", "Together these used 84 vCPU-minutes."]}}